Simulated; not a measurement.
{"material": "A free film of tetragonal (P4₂/nmc) HfO2 with (101) faces, 6 layers of cations thick, at its crystal's own lattice, bare, doped with 1 × (1 Ta for Hf and 1 N for O) in the cell", "series": ["A free film of tetragonal (P4₂/nmc) HfO2 with (101) faces, 6 layers of cations thick, at its crystal's own lattice, bare, doped with 1 × (a dopant's neutral group) in the cell. What changes is the dopant.", "A free film of HfO2, 6 layers of cations thick, with 4 in each, at its crystal's own lattice, doped with 1 × (1 Ta for Hf and 1 N for O) in the cell. What changes is the phase and its face.", "A free film of a compound in the phase tetragonal (P4₂/nmc) with (101) faces, 6 layers of cations thick, at its crystal's own lattice, bare, doped with 1 × (1 Ta for the host's cation and 1 N for O) in the cell. What changes is the compound."], "method": "Plane-wave PAW DFT in VASP 6.6.1, with static nuclei and a 600 eV cutoff, on a neutral periodic film of Hf23TaO47N with 14 Å of vacuum and a dipole correction. It was cut from the crystal's r²SCAN+rVV10 structure (indexed on a cell of 3.565, 3.565 and 5.157 Å at 90.0°, 90.0° and 90.0°), with a face of 7.131 × 7.212 Å at 60.4°. Energies are on a 1×2 k-mesh that is shifted off Γ. Levels are on a 2×2 one with Γ, which can miss a band's edge, and so are HSE06's energies, as differences from r²SCAN+rVV10's. One-shot HSE06 is HSE06's energy and levels on r²SCAN+rVV10's orbitals, without self-consistency. There is no vibrational energy, substrate or electrode. The cell has 24 cation sites, 4 in each layer, so the dopants aren't dilute. At each depth the learned potential PET-MAD, with an electrostatic term of ours, searched their sites and surroundings, from the undoped film's r²SCAN+rVV10 structure. The dopants stay in the named layers of cations, or for an anion beside them, and anything that only balances their charge may lie about a layer further. The middle is only 2 layers under a face's, so it isn't the bulk. It is both central layers, which dopants may share, so the sign of the vacuum's step there can depend on which the search took. r²SCAN+rVV10 relaxed the lowest few, with every atom free and steps from PET-MAD, and the other functionals' values are single points on the lowest that keeps the phase, or failing that the lowest. For the solution energy the undoped film takes up 1 cation of monoclinic TaON and gives off 1 cation of monoclinic HfO2. By our own mark, a doped film keeps its phase if the bonds of the half of its cations that lie furthest from the dopants are, as vectors, within 0.16 Å of the undoped film's on average.", "known_errors": ["r²SCAN+rVV10's segregation energies, against 4 estimated from annealed surfaces (Y in ZrO2 and Al2O3, Ca in MgO and Mg in Al2O3): 143% off on average (our mark is 50%), and 3 are too large in size; 4 of 4 have the right sign. This missed our marks. Their trends across dopants, and the solution energies, are unchecked.", "The crystals' ionisation energies in HSE06, one-shot or self-consistent, against 9 from photoemission on oxides and GaN: 7% off on average (our mark is 10%), and 3 are too large in size; the changes between them are 71% off (mark 50%), and 24 of 27 go the right way. This missed our marks.", "A search with twice the effort, from another seed, found a lower form, by over 0.05 eV a cell, in 3 of 35 of the dopants' depths that keep their phase. The largest gain was 1.05 eV a cell, or 70% of their mean solution energy.", "In PBEsol, Quantum ESPRESSO's energies for each area differ from VASP's by 1.1% on average, in 82 of our bare films.", "On average over the 348 of our bare HfO2 films that had both, one-shot HSE06 differs from self-consistent HSE06 by 0.3% in the energy for each area, +0.05 eV (+0.6%) in the ionisation energy and +0.13 eV (+2.5%) in the gap.", "Another code, our DFT code, with its own PAW files, puts the polar, antipolar and tetragonal crystals' r²SCAN+rVV10 energies over the monoclinic's within 2.1 meV per cation of VASP's, and within 3.5%.", "A dopant's own empty level may be further off. One-shot gaps are wider than self-consistent ones by 10% in TiO2, 32% in CeO2, and within 5% of them in our other compounds that had both.", "A doped film often has several nearly tied forms, and which is lowest can change the vacuum's step by 1 eV, or as much as its whole size."], "doubts": ["Some of these results are doubtful; see the notes after them."], "thickness_at_the_crystal's_density_nm": 1.76, "segregation_energy_eV_per_Ta": {"about": "The film's energy with the dopants there, over that with them in its middle.", "in the top layer": {"r²SCAN+rVV10": -0.319, "r²SCAN": -0.396, "PBEsol": -0.403, "LDA": -0.381, "one-shot HSE06": -0.494, "methods_agree_on_the_sign": "yes"}, "in the second layer": {"r²SCAN+rVV10": -0.094, "r²SCAN": -0.096, "PBEsol": -0.119, "LDA": -0.14, "one-shot HSE06": -0.129, "methods_agree_on_the_sign": "yes"}}, "about_the_edges": "Against the vacuum beside each face. The film's own edges are its last filled and first empty levels, wherever in the film they lie.", "the_undoped_film's_own_edges_eV": {"r²SCAN+rVV10": {"top": {"ionisation_energy": 7.16, "electron_affinity": 2.4}, "bottom": {"ionisation_energy": 7.15, "electron_affinity": 2.4}, "gap": 4.76}, "one-shot HSE06": {"top": {"ionisation_energy": 7.91, "electron_affinity": 1.93}, "bottom": {"ionisation_energy": 7.9, "electron_affinity": 1.93}, "gap": 5.97}}, "about_the_sites": "Coordinations are Hoppe's effective ones, with their weighted bond lengths, and charges are Bader's.", "with_the_dopants": {"in the top layer": {"search": "PET-MAD relaxed 579 starts, of which 224 left the phase, and r²SCAN+rVV10 relaxed 4. Of PET-MAD's starts, 3 came from the forms that like dopants or hosts take. The others ended -0.97 (out of the phase), -0.73 (out of the phase) and -0.73 (out of the phase) eV from this one.", "r²SCAN+rVV10_change_in_the_bonds_far_from_them_A": 0.02, "that_change_in_each_layer_from_the_top_A": [0.51, 0.31, 0.13, 0.04, 0.01, 0.01], "solution_energy_eV_per_Ta": {"r²SCAN+rVV10": 0.339, "r²SCAN": 0.226, "PBEsol": 0.262, "LDA": 0.365, "one-shot HSE06": 0.169, "methods_agree_on_the_sign": "yes"}, "change_from_the_undoped_film_in_the_top's_vacuum_over_the_bottom's_eV": {"r²SCAN+rVV10": 0.07, "r²SCAN": 0.08, "PBEsol": 0.06, "LDA": 0.06}, "the_film's_own_edges_eV": {"r²SCAN+rVV10": {"top": {"ionisation_energy": 6.82, "electron_affinity": 2.81}, "bottom": {"ionisation_energy": 6.75, "electron_affinity": 2.73}, "gap": 4.01}, "one-shot HSE06": {"top": {"ionisation_energy": 7.41, "electron_affinity": 2.3}, "bottom": {"ionisation_energy": 7.34, "electron_affinity": 2.23}, "gap": 5.11}}, "r²SCAN+rVV10_sites": [{"what": "Ta", "depth_under_the_top_layer_A": -0.03, "coordination": 5.5, "bond_A": 1.998, "bader_charge_e": 2.92}, {"what": "N", "depth_under_the_top_layer_A": 2.15, "distances_to_those_before_A": [3.95], "as": "1 N on 4 cations at 2.18 Å, -1.66 e"}]}, "in the second layer": {"search": "PET-MAD relaxed 576 starts, of which 341 left the phase, and r²SCAN+rVV10 relaxed 6. Of PET-MAD's starts, 4 came from the forms that like dopants or hosts take. The others ended -0.89 (out of the phase), -0.73 (out of the phase), -0.73 (out of the phase), -0.73 (out of the phase) and -0.72 (out of the phase) eV from this one.", "r²SCAN+rVV10_change_in_the_bonds_far_from_them_A": 0.04, "that_change_in_each_layer_from_the_top_A": [0.31, 0.22, 0.15, 0.07, 0.03, 0.02], "solution_energy_eV_per_Ta": {"r²SCAN+rVV10": 0.564, "r²SCAN": 0.526, "PBEsol": 0.546, "LDA": 0.606, "one-shot HSE06": 0.534, "methods_agree_on_the_sign": "yes"}, "change_from_the_undoped_film_in_the_top's_vacuum_over_the_bottom's_eV": {"r²SCAN+rVV10": -0.06, "r²SCAN": -0.06, "PBEsol": -0.05, "LDA": -0.05}, "the_film's_own_edges_eV": {"r²SCAN+rVV10": {"top": {"ionisation_energy": 7.1, "electron_affinity": 2.8}, "bottom": {"ionisation_energy": 7.16, "electron_affinity": 2.86}, "gap": 4.3}, "one-shot HSE06": {"top": {"ionisation_energy": 7.75, "electron_affinity": 2.28}, "bottom": {"ionisation_energy": 7.81, "electron_affinity": 2.33}, "gap": 5.48}}, "r²SCAN+rVV10_sites": [{"what": "Ta", "depth_under_the_top_layer_A": 2.84, "coordination": 4.4, "bond_A": 1.947, "bader_charge_e": 2.84}, {"what": "N", "depth_under_the_top_layer_A": 2.26, "distances_to_those_before_A": [1.91], "as": "1 N on 4 cations at 2.14 Å, -1.59 e"}]}, "in the middle": {"search": "PET-MAD relaxed 575 starts, of which 419 left the phase, and r²SCAN+rVV10 relaxed 4. Of PET-MAD's starts, 3 came from the forms that like dopants or hosts take. The others ended -0.81 (out of the phase), +0.01 and +0.01 eV from this one.", "r²SCAN+rVV10_change_in_the_bonds_far_from_them_A": 0.04, "that_change_in_each_layer_from_the_top_A": [0.06, 0.1, 0.14, 0.07, 0.02, 0.01], "solution_energy_eV_per_Ta": {"r²SCAN+rVV10": 0.658, "r²SCAN": 0.622, "PBEsol": 0.665, "LDA": 0.746, "one-shot HSE06": 0.663, "methods_agree_on_the_sign": "yes"}, "change_from_the_undoped_film_in_the_top's_vacuum_over_the_bottom's_eV": {"r²SCAN+rVV10": -0.03, "r²SCAN": -0.03, "PBEsol": -0.02, "LDA": -0.02}, "the_film's_own_edges_eV": {"r²SCAN+rVV10": {"top": {"ionisation_energy": 7.11, "electron_affinity": 2.89}, "bottom": {"ionisation_energy": 7.14, "electron_affinity": 2.93}, "gap": 4.22}, "one-shot HSE06": {"top": {"ionisation_energy": 7.85, "electron_affinity": 2.35}, "bottom": {"ionisation_energy": 7.87, "electron_affinity": 2.38}, "gap": 5.49}}, "r²SCAN+rVV10_sites": [{"what": "Ta", "depth_under_the_top_layer_A": 5.91, "coordination": 4.5, "bond_A": 1.967, "bader_charge_e": 2.84}, {"what": "N", "depth_under_the_top_layer_A": 7.8, "distances_to_those_before_A": [1.89], "as": "1 N on 4 cations at 2.16 Å, -1.60 e"}]}}, "r²SCAN+rVV10_structure_with_the_dopants_in_the_top_layer": {"cell_A": [[7.131, 0.0, 0.0], [3.565, 6.269, 0.0], [0.0, 0.0, 30.5]], "fractional_positions": {"O": "0.1541 0.3692 0.7713; 0.6879 0.6617 0.7655; 0.6215 0.2939 0.7572; 0.1089 0.7537 0.7563; 0.2798 0.9737 0.7389; 0.7471 0.9356 0.7196; 0.9015 0.3667 0.7078; 0.3062 0.4408 0.7025; 0.4900 0.6572 0.6778; 0.9436 0.6279 0.6667; 0.4394 0.0805 0.6639; 0.5976 0.2966 0.6253; 0.0969 0.2787 0.6179; 0.6405 0.7260 0.6108; 0.1952 0.7013 0.6104; 0.8004 0.9514 0.5767; 0.2831 0.9489 0.5700; 0.3116 0.3684 0.5635; 0.7990 0.3860 0.5625; 0.9451 0.6092 0.5258; 0.4423 0.6046 0.5235; 0.5061 0.0325 0.5149; 0.9803 0.0444 0.5146; 0.1248 0.2680 0.4766; 0.6219 0.2682 0.4759; 0.1458 0.7048 0.4672; 0.6506 0.6983 0.4670; 0.2872 0.9290 0.4286; 0.7863 0.9279 0.4279; 0.3216 0.3663 0.4191; 0.8244 0.3650 0.4187; 0.4584 0.5896 0.3798; 0.9600 0.5894 0.3798; 0.9874 0.0288 0.3717; 0.4856 0.0315 0.3714; 0.6265 0.2525 0.3312; 0.1249 0.2530 0.3311; 0.6557 0.6968 0.3235; 0.1545 0.6968 0.3232; 0.2968 0.9149 0.2855; 0.7944 0.9156 0.2852; 0.3236 0.3575 0.2780; 0.8223 0.3593 0.2777; 0.9641 0.5776 0.2350; 0.4633 0.5776 0.2349; 0.9887 0.0312 0.2290; 0.4871 0.0312 0.2287", "Hf": "0.4363 0.6241 0.7402; 0.4242 0.1613 0.7346; 0.9444 0.0743 0.7319; 0.7650 0.9370 0.6439; 0.7875 0.4255 0.6439; 0.2816 0.9208 0.6375; 0.2721 0.4172 0.6368; 0.6232 0.7377 0.5439; 0.1247 0.7484 0.5439; 0.1137 0.2496 0.5436; 0.6277 0.2382 0.5436; 0.4645 0.5662 0.4479; 0.4681 0.0679 0.4479; 0.9667 0.5657 0.4475; 0.9656 0.0677 0.4468; 0.3068 0.8905 0.3526; 0.8059 0.8906 0.3524; 0.3041 0.3955 0.3508; 0.8041 0.3960 0.3506; 0.6439 0.2157 0.2589; 0.1443 0.2146 0.2589; 0.6382 0.7290 0.2557; 0.1385 0.7284 0.2557", "Ta": "0.9466 0.5949 0.7367", "N": "0.9784 0.0352 0.6653"}}, "notes_on_the_results": {"doubts": ["The film with the dopants in the top layer is only metastable. Another, in which the bonds far from them change by 0.49 Å, lies 0.97 eV a cell lower in r²SCAN+rVV10. No barrier towards the lower film was calculated, so this one may only rest on a shoulder on the way there.", "PET-MAD hasn't shown that the film with the dopants in the top layer returns to its phase with the host's own atoms put back, so its values may include a lasting rearrangement of the host.", "The film with the dopants in the second layer is only metastable. Another, in which the bonds far from them change by 0.49 Å, lies 0.89 eV a cell lower in r²SCAN+rVV10. No barrier towards the lower film was calculated, so this one may only rest on a shoulder on the way there.", "PET-MAD hasn't shown that the film with the dopants in the second layer returns to its phase with the host's own atoms put back, so its values may include a lasting rearrangement of the host.", "The film with the dopants in the middle is only metastable. Another, in which the bonds far from them change by 0.50 Å, lies 0.81 eV a cell lower in r²SCAN+rVV10. No barrier towards the lower film was calculated, so this one may only rest on a shoulder on the way there.", "The undoped film may have such a lower form too, whether or not its own record has found one, so this doesn't show that the dopants cause it."]}, "run_times": ["a crystal's r²SCAN+rVV10 relaxation in VASP, with steps from PET-MAD, 2 runs (12 atoms): 264 to 499 s each on 8 vCPUs (AMD EPYC).", "a search of the faces with the learned potential PET-MAD, 2 runs (72 atoms): 217 to 561 s each on 16 vCPUs (AMD EPYC).", "a film's r²SCAN+rVV10 relaxation in VASP, with steps from PET-MAD, 21 runs (72 atoms): 786 to 5,221 s each on 16 vCPUs (AMD EPYC, Intel Xeon).", "a search of the dopants' sites with the learned potential PET-MAD, 12 runs (72 atoms): 311 to 797 s each on 32 vCPUs (AMD EPYC, Intel Xeon).", "a search of the dopants' sites with the learned potential PET-MAD, 6 runs (72 atoms): 28 to 149 s each on 8 vCPUs (AMD EPYC, Intel Xeon).", "a film's single points in VASP, in r²SCAN+rVV10, r²SCAN, PBEsol and the LDA, with Bader's charges by critic2, 4 runs (72 atoms): 1,220 to 2,050 s each on 16 vCPUs (AMD EPYC, Intel Xeon).", "a film's one-shot HSE06 single point in VASP, after one in r²SCAN+rVV10, 4 runs (72 atoms): 876 to 1,776 s each on 32 vCPUs (AMD EPYC, Intel Xeon).", "a crystal's single points in VASP, in r²SCAN+rVV10, r²SCAN, PBEsol and the LDA, with Bader's charges by critic2, 2 runs (12 atoms): 244 to 302 s each on 8 vCPUs (AMD EPYC).", "a crystal's one-shot HSE06 single point in VASP, after one in r²SCAN+rVV10, 3 runs (12 atoms): 135 to 234 s each on 8 vCPUs (AMD EPYC).", "a crystal's r²SCAN+rVV10 relaxation in VASP, with steps from PET-MAD (12 atoms): 473 s on 16 vCPUs (AMD EPYC).", "a crystal's single points in VASP, in r²SCAN+rVV10, r²SCAN, PBEsol and the LDA, with Bader's charges by critic2 (12 atoms): 176 s on 16 vCPUs (AMD EPYC)."]}